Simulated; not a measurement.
{"formula": "La3YSc4O12", "space_group": "Pm", "property": "lattice thermal conductivity", "of": {"temperature_K": 300}, "method": {"name": "the phonons' Boltzmann equation with three-phonon, four-phonon and isotope scattering, and wave-like tunnelling between branches, on forces from r²SCAN", "program": "The DFT code, phono3py 4.13 and FourPhonon 1.3, with our own scripts for the force constants", "known_error": "In our test of r²SCAN near 300 K on 44 crystals that are bonded in three dimensions, it lay typically 13% above single crystals' measured values and 50% above polycrystals', and one in ten was off by a factor of 2."}, "notes": ["La and Y are ordered here on sites with like surroundings, over which a real sample may mix them at random. The conductivity is the ordered model's. Scattering by disorder is left out, so the disordered alloy's may be several times lower, above all where it mixes unlike masses.", "The conductivity is a mean over directions, for the perfect lattice as it is at 0 K, whether or not that survives to this temperature.", "The force constants were fitted to the forces in 142 randomly displaced supercells, with Born charges found by perturbation theory with r²SCAN.", "The strongest bonds set the cubic forces' share, which says little of a loosely held atom.", "The carriers' medians are weighted by the heat that each mode carries, and that of the free path needn't be the product of the other two. These medians follow whichever modes still carry the heat, so more scattering can raise them.", "Branches are counted from the lowest at each wavevector.", "The phonons' mesh has 315 wavevectors, and a listed mode's share of the heat is that of all its equivalent wavevectors together. The modes nearest Γ also stand for the longer waves that the mesh misses, so their shares, and those of the lowest frequencies, depend on the mesh.", "Tunnelling between branches is in the conductivity, and is left out of the shares of the heat and of the medians.", "An element's sites are numbered in the order in which the structure lists them.", "Wavevectors q are in the reciprocal axes of the conventional cell.", "The remaining notes are on the crystal's structure and ground state.", "The gap in r²SCAN is typically 20 to 30% too narrow, by our tests."], "values": {"conductivity_W_per_m_K": 3.9, "conductivity_by_axis_W_per_m_K": {"a": 4.2, "b": 4.0, "c": 3.5}, "isotopically_pure_conductivity_W_per_m_K": 3.9, "conductivity_in_100_nm_grains_W_per_m_K": 2.5, "conductivity_by_axis_within_one_100_nm_grain_W_per_m_K": {"a": 2.6, "b": 2.5, "c": 2.4}, "frequency_below_which_heat_is_carried_in_100_nm_grains_cm-1": {"50%": 69, "90%": 286}, "percent_of_heat_by_the_lowest_three_branches_in_100_nm_grains": 69, "lattice_thermal_diffusivity_mm2_per_s": 1.5, "isochoric_heat_capacity_MJ_per_m3_K": 2.56, "heat_carriers": {"median_free_path_nm": 63, "median_speed_km_per_s": 3.5, "median_lifetime_ps": 16, "percent_of_heat_capacity_that_carries_half_the_heat": 0.26}, "frequency_below_which_heat_is_carried_cm-1": {"50%": 54, "90%": 223}, "percent_of_heat_by_frequency_cm-1": {"0 to 50": 44, "50 to 100": 38, "100 to 150": 4, "150 to 200": 2, "200 to 250": 3, "250 to 300": 3, "300 to 350": 2, "over 350": 3}, "percent_of_heat_by_branch": {"1": 24, "2": 27, "3": 30, "4": 1, "5": 0, "6": 0, "7 to 60": 17}, "modes_that_carry_the_most_heat": [{"branch": 3, "at": "q = (1/9, 0, 0)", "equivalent_wavevectors": 2, "frequency_cm-1": 47, "speed_km_per_s": 6.9, "lifetime_ps": 41, "percent_of_heat": 8.5}, {"branch": 3, "at": "q = (0, 0, 1/7)", "equivalent_wavevectors": 2, "frequency_cm-1": 56, "speed_km_per_s": 6.0, "lifetime_ps": 23, "percent_of_heat": 5.0}, {"branch": 1, "at": "q = (0, 1/5, 0)", "equivalent_wavevectors": 2, "frequency_cm-1": 32, "speed_km_per_s": 3.8, "lifetime_ps": 59, "percent_of_heat": 5.0}, {"branch": 3, "at": "q = (0, 1/5, 0)", "equivalent_wavevectors": 2, "frequency_cm-1": 55, "speed_km_per_s": 6.0, "lifetime_ps": 20, "percent_of_heat": 4.2}, {"branch": 3, "at": "q = (1/9, 1/5, 0)", "equivalent_wavevectors": 4, "frequency_cm-1": 71, "speed_km_per_s": 5.8, "lifetime_ps": 12, "percent_of_heat": 3.7}, {"branch": 2, "at": "q = (1/9, 0, 0)", "equivalent_wavevectors": 2, "frequency_cm-1": 25, "speed_km_per_s": 3.8, "lifetime_ps": 60, "percent_of_heat": 3.7}, {"branch": 2, "at": "q = (0, 0, 1/7)", "equivalent_wavevectors": 2, "frequency_cm-1": 34, "speed_km_per_s": 4.0, "lifetime_ps": 32, "percent_of_heat": 3.1}, {"branch": 2, "at": "q = (0, 1/5, 0)", "equivalent_wavevectors": 2, "frequency_cm-1": 34, "speed_km_per_s": 4.0, "lifetime_ps": 30, "percent_of_heat": 2.9}], "heat_capacity_weighted_anharmonic_linewidth_percent_of_frequency": 2.9, "cubic_forces_at_classical_thermal_displacements_percent_of_harmonic": 13, "four_phonon_percent_of_heat_carrying_phonons_scattering": 8, "tunnelling_percent_of_conductivity": 13}, "structure": {"cell": {"a": 5.615, "b": 8.053, "c": 5.783, "beta": 90.09}, "sites": [["La", "1a", 0, 0, 0], ["La", "1a", 0.4758, 0, 0.4926], ["La", "1b", 0.4996, 0.5, 0.5888], ["Y", "1b", 0.9705, 0.5, 0.101], ["Sc", "2c", 0.4875, 0.2546, 0.0416], ["Sc", "2c", 0.9912, 0.2534, 0.5444], ["O", "1a", 0.5857, 0, 0.07], ["O", "1a", 0.8922, 0, 0.5778], ["O", "1b", 0.0897, 0.5, 0.4876], ["O", "1b", 0.3607, 0.5, 0.008], ["O", "2c", 0.1942, 0.1965, 0.2468], ["O", "2c", 0.2945, 0.2012, 0.7395], ["O", "2c", 0.6984, 0.308, 0.3333], ["O", "2c", 0.7962, 0.3144, 0.8484]], "relaxed_in": "r²SCAN", "starting_structure": "a calculated one from the Materials Project"}, "ground_state": {"method": "r²SCAN", "program": "dft", "energy_above_hull_meV_per_atom": 13, "magnetic_order": "none"}, "notes_on_the_results": {"notes": ["The conductivity would be 8% higher without four-phonon scattering, and unchanged in the relaxation-time approximation.", "Our own correction for the longest sound waves, which phono3py's mesh samples poorly, gives 20% of the conductivity.", "The grains' walls are taken to scatter every phonon. The conductivity in grains includes 0.53 W/(m K) of tunnelling, which was calculated again with the walls' scattering added to the modes' widths. The values by axis within one grain include tunnelling.", "Tunnelling isn't calculated again for the mean values without four-phonon scattering and with one isotope of each element, but is held at 0.52 W/(m K).", "By the fitted force constants, the lowest optical mode at Γ is 94 cm⁻¹, moving the atoms mostly along b, with 62% of its kinetic energy on La (28% on La1 and 18% on La2), 22% on Y and 12% on O; and the lowest mode of the waves that double the cell, at q = (1/2, 0, 1/2), is 65 cm⁻¹, moving the atoms mostly along b, with 39% of its kinetic energy on La (31% on La1), 32% on Y and 19% on O. A mode can be low because its atoms are heavy, so these shares needn't show which atom is held most loosely.", "A separate calculation of its harmonic spectrum, by frozen waves, found no imaginary mode at its own wavevectors."]}, "run_times": {"this_property": ["Drawing of randomly displaced supercells: 3 s on 4 vCPUs (AMD EPYC).", "r²SCAN single point, 144 runs: from 6 s (60 atoms, 6 k-points) to 34 s (80 atoms, 2×2×2 k-mesh) on 16 vCPUs, summing to 40 min.", "r²SCAN single point, 2 runs (60 atoms, 4 k-points): 17 to 18 s each on 4 vCPUs (AMD EPYC).", "r²SCAN DFPT permittivity and Born charges with their ground state (20 atoms, 36 k-points, further k-points of its own for the field's response): 21 s on 16 vCPUs (AMD EPYC).", "phono3py and FourPhonon, phonon Boltzmann transport with three-phonon scattering and randomly sampled four-phonon processes, after a fit of force constants to given forces (20 atoms, 315 three-phonon q-points): 14 min on 16 vCPUs (AMD EPYC).", "Together these used 14 vCPU-hours."]}}